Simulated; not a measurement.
{"formula": "BaSm2FeS5", "space_group": "I4/mcm", "property": "magnetic ground state among collinear orders", "method": {"name": "r²SCAN", "program": "our DFT code", "known_error": "On insulators without a U in our tests, it told rightly whether a magnet has a net moment or is an antiferromagnet in 124 of 135, missed measured ordered moments by 0.4 μB on average, and gave an order to 9 of 22 that really have none. Its competing phases and elements may have used any of our builds. Put on one zero, their energies agreed within 0.13 meV per atom in nine of ten, but about one magnetic run in fifty ended in another state."}, "notes": ["The moments are spins alone, and a site's is that within a sphere whose radius is about 0.4 of its atom's shortest bond.", "A label such as S1 counts that element's sites, in the structure's order.", "Sm is calculated as trivalent, with its 4f electrons held in the core, so their moment and levels are left out. Its PAW file is pslibrary's, regenerated with an added f projector that was set by agreement with VASP.", "Sm's empty 4f level may really lie below the conduction band, and narrow the gap."], "caution": "Some of these results are doubtful; see the notes after them.", "structure": {"cell": {"a": 7.801, "c": 13.515}, "sites": [["Ba", "4a", 0, 0, 0.25], ["Sm", "8h", 0.162, 0.662, 0], ["Fe", "4b", 0, 0.5, 0.25], ["S", "4c", 0, 0, 0], ["S", "16l", 0.1484, 0.6484, 0.3663]], "relaxed_in": "r²SCAN", "starting_structure": "a calculated one from the Materials Project"}, "values": {"magnetic_order_without_4f_moments": "ferromagnetic", "kind_of_order_is_decided_in_this_method": false, "net_moment_without_4f_moments_μB_per_formula_unit": 4.0, "magnetisation_without_4f_moments_T": 0.23, "site_moments_without_4f_moments_μB": {"Fe": 3.21, "S1": 0.05, "S2": 0.07}, "list_of_orders_from_another_structure_or_filling": [{"order": "spins opposed in half of the Fe–Fe pairs at 5.52 Å and none at 6.73 Å", "energy_meV_per_magnetic_atom": -2.3}, {"order": "parallel spins", "energy_meV_per_magnetic_atom": 0}, {"order": "spins opposed in all of the Fe–Fe pairs at 5.52 Å and none at 6.73 Å", "energy_meV_per_magnetic_atom": 0.6}, {"order": "spins opposed in none of the Fe–Fe pairs at 5.52 Å and half at 6.73 Å", "energy_meV_per_magnetic_atom": 47}]}, "ground_state": {"method": "r²SCAN", "program": "our DFT code", "energy_above_hull_meV_per_atom": 27}, "notes_on_the_results": {"notes": ["By their coarse meshes of k-points, the list's energies can be several meV off.", "The runs in the list of orders may have had another structure, spin state or filling of the orbitals than the ground state, so their energies needn't measure the coupling of its spins.", "The magnetic order is undecided, since the lowest states are too close to rank with confidence.", "This is the lowest state found from nine collinear starts and from another calculation's result. The list's distances and energies, per Fe, are from rougher runs with fewer k-points, on the structure to which parallel spins first relaxed. With the two compared states relaxed and with the full k-points, the best other state lies 0.2 meV per Fe higher. The two may differ in their structure, moments or orbitals as well as their order, so that needn't be a coupling of the spins, and the lead may be smaller. The gap depends on the order: in r²SCAN and on the same k-points, another state, with opposed spins and no net moment, has a gap that is 0.12 eV wider. The list leaves out further states. In the list, the state at 0 is a metal.", "Parallel spins end 32 meV per Fe lower from a later start than from an earlier one, which may come from another structure, other moments or another filling of the orbitals.", "A distortion to a lower symmetry shifts atoms by up to 0.05 Å, which is averaged out in the structure that is given. Before that averaging, Fe has 4 S (2 at 2.24 and 2 at 2.30 Å). Without that distortion it may have no gap.", "Without a U, the gap in r²SCAN of a compound with moments on an open d shell can be several times too narrow.", "The search for the ground state also went on from the structure and moments of another calculation of this crystal, which had ended lower than its usual starts, and whose times aren't counted here."]}}